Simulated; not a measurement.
{"formula": "TaNb2S6", "space_group": "C2/m", "property": "one free layer's structure and bands, and the energy to peel it off the crystal", "method": {"name": "r²SCAN+rVV10", "program": "dft", "known_error": "In our tests its exfoliation energies lay within the wide scatter of measurements for three crystals and 35% under the one measurement for a fourth, and of gapless layers only graphene has been compared, whose work function it put 0.3 eV too low."}, "notes": ["The layer's values leave out spin–orbit coupling.", "The shortest contact between the crystal's layers is S–S.", "The layer was relaxed with about 14 Å of vacuum between its images, keeping its symmetry, and wasn't tested for distortions or unstable vibrations. Its cell is converged to about 0.3% by its stress, with any steps made between relaxations in fixed cells.", "The space group and the ground state are the bulk crystal's, as are the sizes of the errors in the later notes, though their warnings about the method hold for the layer too."], "caution": "Some of these results are doubtful; see the notes after them.", "values": {"exfoliation_energy_meV_per_Å2": 21.9, "exfoliation_energy_meV_per_atom": 72, "exfoliation_energy_from_a_better_stacking_meV_per_Å2": 24.3, "layer_band_gap_eV": 0.0, "layer_states_at_fermi_level_per_eV_per_atom": 0.41, "layer_work_function_eV": 5.52, "layer_magnetic_order": "none", "layer_thickness_between_outermost_nuclei_Å": 3.19, "layer_strain_when_freed_percent": {"least": 0.1, "greatest": 0.2}, "layer_spacing_in_the_crystal_Å": 6.08, "shortest_contact_between_layers_Å": 3.55}, "structure": {"free_layer": {"layer_group_in_its_standard_setting": "c2/m11", "cell": {"a": 3.381, "b": 8.966, "gamma": 100.87}, "columns": ["element", "x", "y", "height_Å"], "atoms": [["Ta", 0.0, 0.0, 0.0], ["Nb", 0.6744, 0.3488, -0.003], ["Nb", 0.3256, 0.6512, 0.003], ["S", 0.2207, 0.4413, -1.595], ["S", 0.5554, 0.1108, -1.486], ["S", 0.8888, 0.7775, -1.474], ["S", 0.1112, 0.2225, 1.474], ["S", 0.4446, 0.8892, 1.486], ["S", 0.7793, 0.5587, 1.595]], "relaxed_in": "r²SCAN+rVV10"}, "bulk_crystal": {"cell": {"a": 15.695, "b": 3.376, "c": 7.18, "beta": 108.56}, "sites": [["Ta", "2a", 0, 0, 0], ["Nb", "4i", 0.3258, 0, 0.6513], ["S", "4i", 0.1643, 0, 0.0849], ["S", "4i", 0.1635, 0, 0.5896], ["S", "4i", 0.4979, 0, 0.7508]], "relaxed_in": "r²SCAN+rVV10", "starting_structure": "a calculated one from the Alexandria database"}}, "ground_state": {"method": "r²SCAN+rVV10", "program": "dft", "energy_above_hull_meV_per_atom": 31, "magnetic_order": "none"}, "notes_on_the_results": {"notes": ["By an estimate from runs of rigid layers, the crystal would gain 2.4 meV/Å² by sliding its layers to another stacking."]}, "run_times": {"this_property": ["r²SCAN+rVV10 single point, 13 runs (9 atoms): from 5 s (112 k-points, cell with vacuum) to 27 s (1,232 k-points) on 16 vCPUs (AMD EPYC), summing to 4.7 min.", "r²SCAN+rVV10 relaxation in a fixed cell, 5 runs (9 atoms, 112 k-points, cell with vacuum): from 13 s (4 steps) to 19 s (5 steps) on 16 vCPUs (AMD EPYC), summing to 74 s.", "r²SCAN+rVV10 single point with band energies (9 atoms, 112 k-points, bands at 157 k-points, cell with vacuum): 17 s on 16 vCPUs (AMD EPYC).", "Together these used 99 vCPU-minutes."]}}